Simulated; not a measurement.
{"material": "amorphous In₉₁Zn₉ oxide", "nominal_atomic_percent": {"In": 37.07, "O": 59.27, "Zn": 3.67}, "how_its_cells_were_made": "The learned potential PET-MAD-S 1.6 cooled 6 melts of about 102 atoms (starting temperature 3000 to 3500 K) at 66 to 700 K/ps, with its pressure corrected to DFT's, to 45% of their starting temperature, and then to 300 K in a few ps. VASP, in r²SCAN+rVV10 without spin, then relaxed each glass's atoms and volume at 0 K. Springs kept the hot anions from pairing. So fast a quench leaves more disorder than a real glass has, and the composition may really crystallise or unmix.", "cell": "Number 6 of 6. One cell's values scatter about the glass's.", "atoms_in_the_cell": {"In": 38, "O": 60, "Zn": 3}, "structure": {"method": "A learned potential's quench, last relaxed in r²SCAN+rVV10 by our DFT code.", "cubic_cell_side_angstrom": 11.006, "positions_angstrom": {"In": [[4.24, 4.87, 6.67], [8.6, 10.6, 4.71], [7.69, 7.87, 2.7], [1.96, 7.95, 6.84], [3.64, 10.25, 0.8], [1.45, 7.09, 2.04], [9.6, 2.51, 6.71], [9.54, 7.75, 10.74], [4.8, 2.17, 1.64], [1.21, 9.16, 9.68], [7.67, 5.33, 5.44], [3.99, 3.41, 9.61], [6.87, 4.93, 1.1], [2.42, 10.02, 3.82], [1.13, 4.53, 8.85], [7.62, 2.41, 3.42], [6.1, 1.6, 6.73], [9.89, 4.54, 0.06], [3.71, 6.66, 9.5], [0.89, 5.07, 5.32], [4.61, 5.07, 3.53], [5.42, 9.78, 9.04], [6.76, 6.0, 9.0], [0.08, 1.67, 3.5], [7.06, 10.67, 0.58], [8.27, 8.76, 7.79], [7.06, 2.73, 9.56], [5.42, 8.02, 5.86], [2.94, 2.63, 4.85], [9.31, 0.3, 9.29], [5.61, 10.48, 3.61], [10.33, 10.0, 1.78], [10.17, 7.8, 5.03], [4.71, 7.49, 1.33], [2.12, 4.07, 1.34], [9.61, 5.88, 7.8], [0.41, 10.79, 6.52], [1.12, 1.51, 10.91]], "O": [[8.41, 7.18, 9.14], [1.98, 9.91, 7.69], [10.18, 9.24, 9.19], [10.73, 1.1, 8.01], [4.14, 9.49, 4.94], [0.51, 2.56, 1.66], [0.9, 10.9, 2.75], [0.33, 6.68, 6.55], [8.48, 3.41, 5.05], [0.1, 3.13, 10.03], [2.29, 0.68, 5.37], [6.89, 8.97, 4.53], [3.79, 7.08, 6.9], [6.06, 6.43, 2.54], [3.03, 2.38, 0.23], [6.89, 0.83, 4.88], [1.05, 9.07, 5.22], [6.19, 8.1, 7.83], [5.2, 0.1, 10.7], [9.15, 0.93, 2.83], [6.47, 0.97, 2.2], [8.66, 6.33, 3.9], [7.92, 4.51, 10.22], [6.12, 3.73, 2.8], [10.17, 1.0, 5.28], [4.09, 8.58, 10.37], [10.76, 4.21, 7.07], [0.41, 5.33, 1.39], [0.92, 3.15, 4.63], [0.4, 6.5, 3.78], [8.08, 1.39, 10.75], [10.39, 0.37, 0.17], [8.82, 3.72, 1.83], [3.86, 0.32, 2.64], [2.11, 10.74, 10.56], [8.71, 6.4, 1.15], [5.9, 9.2, 1.85], [5.36, 2.34, 8.51], [0.35, 8.36, 0.72], [3.27, 5.94, 2.01], [9.45, 9.06, 3.5], [4.83, 2.96, 5.69], [5.66, 6.38, 10.81], [10.65, 5.86, 9.6], [9.49, 9.67, 6.37], [5.19, 10.75, 7.24], [7.74, 4.81, 7.5], [5.66, 5.9, 5.3], [1.85, 7.36, 8.91], [3.43, 3.27, 2.87], [7.98, 1.73, 7.81], [8.51, 9.21, 0.99], [4.91, 5.18, 8.59], [7.52, 10.09, 9.3], [5.6, 3.38, 0.11], [8.64, 7.13, 6.38], [2.97, 4.93, 5.0], [2.71, 3.76, 7.78], [2.93, 8.66, 2.14], [2.66, 4.97, 10.37]], "Zn": [[3.45, 10.71, 6.58], [9.42, 1.93, 1.09], [9.83, 5.45, 2.67]]}}, "density": {"method": "The volume that VASP's r²SCAN+rVV10 gave after the learned potential's quench.", "known_error": "It was 4% from the measured density (root mean square) in 45 oxide glasses and dense films.", "g_per_cm3": 6.87}, "thermal_conductivity": {"method": "Calculated by the harmonic theory of Allen and Feldman, in r²SCAN+rVV10 without spin, by our plane-wave PAW DFT code. That relaxed the cell's atoms again at its volume, to 0.003 eV/Å, and found its force constants by perturbation theory, at 500 eV and Γ. They were interpolated to 4×4×4 wavevectors, with the long-ranged forces of the Born charges. A mode's diffusivity sums its couplings to the others by the heat flux, and we gave that sum's delta function a Gaussian's standard deviation of 0.97 meV, which is four spacings of the lower half of the modes. The modes have Bose–Einstein statistics, and the structure is frozen at every temperature. Anharmonicity, the long free paths of sound waves, any electrons' heat and a film's interfaces are left out.", "known_error": "It usually reads low, and it failed its check on films. For about 55 bulk oxide glasses at room temperature, it gave a median 0.8 of the measured value, and 0.65 to 1.1 for eight in ten. About a quarter of those were measured as diffusivities, which we multiplied by our own heat capacities. For 19 oxide and nitride films the median was 0.8 too, but that range was 0.5 to 1.6, and it predicted the changes between one laboratory's films no better than assuming none. In–Zn and In–Ga–Zn oxides read 0.45 to 0.75, and no oxide of Hf or Zr could be checked. Other temperatures are nearly unchecked, and the cold values can be much lower still, as Si₃N₄'s was at 100 K.", "at_300_k_w_per_m_k": 0.849, "along_x_y_and_z_at_300_k_w_per_m_k": [0.879, 0.852, 0.816], "by_temperature_w_per_m_k": {"100 K": 0.469, "150 K": 0.623, "200 K": 0.73, "250 K": 0.801, "300 K": 0.849, "400 K": 0.906, "500 K": 0.935, "600 K": 0.953}}, "dielectric_response": {"method": "Perturbation theory in r²SCAN+rVV10 by our DFT code, on a shifted 2×2×2 mesh, with the ions' part from the harmonic modes at Γ. One soft mode can dominate that part in a cell.", "known_error": "These weren't themselves checked against measurements. In 356 oxide cells both constants were a median 2% above those of a method in VASP, whose static constant erred by about 25% against measured oxides. That one was 1.6 to 1.8 times too high for five of nine films with much La or Zr, and only 0.4 to 0.6 of the four highest measured constants, those of Nb₂O₅, SrTa₂O₆, LaLuO₃ and a bismuth borate.", "electronic_dielectric_constant": 4.56, "static_dielectric_constant": 14.5, "mean_born_charges_e": {"In": 3.26, "O": -2.17, "Zn": 2.1}}, "notes_on_the_results": {"remarks": ["3 of the 6 melts showed Bragg peaks at first, and ended amorphous only when cooled again, faster."]}, "run_times": ["r²SCAN+rVV10 relaxation, perturbation theory with a field and Allen–Feldman sums in our DFT code (101 atoms): 781 s on 16 vCPUs (AMD EPYC)."]}